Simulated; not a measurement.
{"formula": "CsHgInF6", "space_group": "Imma", "property": "refractive index and optical absorption", "method": {"name": "r²SCAN by independent particles, moved to HSE06's gap, without excitons, local fields, phonons or spin–orbit coupling", "program": "dft", "known_error": "In our tests on 54 crystals with direct gaps over 1.2 eV, it missed the refractive index measured below the gap by 3% on average, while Abbe numbers were about a quarter too high, and absorption near the edge was often only half the measured."}, "notes": ["If p, d or f levels of Hg form a band edge, spin–orbit coupling mixes them, which can brighten a weak or forbidden transition, though not one that parity forbids, and can shrink the spread between polarisations.", "The onsets share the error of HSE06's gap. In our tests on 31 oxides and halides of Zn, Cd, Ga, In, Ge, Sn or Sb, HSE06's gap was nearly always narrower than the measured one, by 0.55 eV on average.", "The remaining notes are on the crystal's structure and ground state.", "The gap of a halide in r²SCAN is typically 25 to 35% too narrow, by our tests.", "With spin–orbit coupling a gap in r²SCAN is usually too narrow, so it needn't be nearer the real one than the gap without."], "caution": "Some of these results are doubtful; see the notes after them.", "structure": {"cell": {"a": 7.642, "b": 8.204, "c": 11.109}, "sites": [["Cs", "4e", 0, 0.25, 0.6362], ["Hg", "4c", 0.25, 0.25, 0.25], ["In", "4a", 0, 0, 0], ["F", "4e", 0, 0.25, 0.3502], ["F", "4e", 0, 0.25, 0.9688], ["F", "16j", 0.1917, 0.0188, 0.1297]], "relaxed_in": "r²SCAN", "starting_structure": "a calculated one from the Alexandria database"}, "values": {"refractive_index_at_long_wavelengths": 1.52, "electronic_permittivity": 2.3, "refractive_index_at_589_nm": 1.53, "refractive_index_at_589_nm_by_polarisation": {"along a": 1.54, "along b": 1.53, "along c": 1.53}, "birefringence_at_long_wavelengths": 0.011, "birefringence_at_589_nm": 0.013, "abbe_number": 51, "onset_of_direct_absorption_at_1_per_μm_eV": 5.22, "onset_above_band_gap_eV": 1.26, "onset_of_direct_absorption_at_10_per_μm_eV": 6.11, "direct_absorption_at_589_nm_per_μm": 0, "efficiency_of_an_ideal_solar_cell_0.5_μm_thick_by_direct_absorption_percent": 0.0}, "ground_state": {"method": "r²SCAN", "program": "dft", "energy_above_hull_meV_per_atom": 27, "magnetic_order": "none"}, "notes_on_the_results": {"notes": ["Every transition is moved up by 1.27 eV, which makes the least direct gap 3.96 eV, as in HSE06. That is also its band gap.", "The transition across r²SCAN's least direct gap, at Γ, is forbidden or nearly so: its Kane energy 2|p|²/m is under 0.01 eV. The first transition at that point whose mean Kane energy is 1 eV or more lies 1.95 eV higher.", "Direct absorption that is under 1 per μm, but can still matter in a thick piece, begins at the least direct gap of 3.96 eV.", "Some polarisation reaches 1 per μm at 5.15 eV, and at 5.86 eV all of them do, a spread of 0.71 eV. By axis, it is first reached at 5.15 eV along a, 5.86 eV along b and 5.33 eV along c.", "Up to 11 eV, the mean ε₂, smoothed by 0.1 eV, has peaks of 1.1 at 7.1 eV and 1.2 at 9.9 eV.", "Spin–orbit coupling, which is left out, narrows the least direct gap by 0.11 eV, and may move the onsets by as much."]}, "run_times": {"this_property": ["HSE06 single point with band energies (18 atoms, 3×3×3 k-mesh, bands at 5 k-points): 22 s on 16 vCPUs (Intel Xeon).", "r²SCAN single point with independent-particle optics (18 atoms, 48 k-points, 12-point k-mesh for the optics, 152 bands, k·p interpolation between the k-points): 1.7 min on 4 vCPUs (Intel Xeon).", "r²SCAN single point with independent-particle optics (18 atoms, 48 k-points, 1 k-point for the optics, 33 empty bands): 35 s on 4 vCPUs (Intel Xeon).", "Together these used 15 vCPU-minutes."]}}